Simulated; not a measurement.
{"formula": "K2UBr5", "space_group": "Pnma", "property": "magnetic ground state among collinear orders", "method": {"name": "r²SCAN+U (U = 1 eV on uranium)", "program": "dft", "known_error": "On oxides and halides of Ce and uranium we have tested it on only two measured magnets, which are too few to give its error."}, "notes": ["The moments are spins alone, and a site's is that within a sphere whose radius is about 0.4 of its atom's shortest bond.", "The values with spin–orbit coupling rest on a further run, with no atom moved and the spins started along c. All the others leave it out.", "The moments on uranium are the spins alone, without the orbital moment, which opposes the spin and is usually as large or larger. The real moments on uranium, and their order, may be quite different, or they may vanish.", "In our tests on UO₂, CeO₂ and CeF₃, the gap in r²SCAN+U was about 1 to 3 eV too narrow (against the measured gaps in Chen and Kaltsoyannis, J. Phys. Chem. C 126, 11426, 2022; Lukens et al., Chemical Science, 2023; and Itoh et al., Journal of Luminescence, 2009).", "With spin–orbit coupling a gap in r²SCAN+U is usually too narrow, so it needn't be nearer the real one than the gap without."], "caution": "Some of these results are doubtful; see the notes after them.", "values": {"magnetic_order": "ferromagnetic", "kind_of_order_is_decided_in_this_method": false, "net_moment_μB_per_formula_unit": 3.0, "magnetisation_T": 0.13, "site_moments_μB": {"U": 2.8}, "with_spin_orbit": {"sizes_of_spin_moments_μB": {"U": 2.69}, "net_spin_moment_μB_per_formula_unit": 2.9}, "without_it_on_the_same_k_points": {"sizes_of_spin_moments_μB": {"U": 2.8}, "net_spin_moment_μB_per_formula_unit": 3.0}, "list_of_orders": [{"order": "parallel spins", "energy_meV_per_magnetic_atom": 0}, {"order": "spins opposed in none of the U–U pairs at 4.80 Å and half at 7.34 Å", "energy_meV_per_magnetic_atom": 0.1}, {"order": "spins opposed in none of the U–U pairs at 4.80 Å and all at 7.34 Å", "energy_meV_per_magnetic_atom": 0.1}, {"order": "spins opposed in half of the U–U pairs at 4.80 Å and none at 7.34 Å", "energy_meV_per_magnetic_atom": 0.8}, {"order": "spins opposed in all of the U–U pairs at 4.80 Å and half at 7.34 Å", "energy_meV_per_magnetic_atom": 1.5}]}, "structure": {"cell": {"a": 13.426, "b": 9.245, "c": 8.486}, "sites": [["K", "8d", 0.1715, 0.0042, 0.0525], ["U", "4c", 0.0044, 0.25, 0.5749], ["Br", "4c", 0.006, 0.25, 0.9315], ["Br", "4c", 0.182, 0.25, 0.3681], ["Br", "4c", 0.2908, 0.25, 0.8333], ["Br", "8d", 0.0802, 0.5441, 0.6685]], "relaxed_in": "r²SCAN+U (U = 1 eV on uranium)", "starting_structure": "a calculated one from the Materials Project"}, "ground_state": {"method": "r²SCAN+U", "program": "dft", "energy_above_hull_meV_per_atom": 0}, "notes_on_the_results": {"notes": ["By their coarse meshes of k-points, the list's energies can be several meV off.", "The magnetic order is undecided, since the lowest states are too close to rank with confidence. One of them has opposed spins and no net moment, and the values are for another.", "This is the lowest state found from ten collinear starts. The list's distances and energies, per U, are from rougher runs with fewer k-points, on the structure relaxed from parallel spins. In the rougher runs, an opposed order at +1.5 meV per U has a gap in r²SCAN+U that is 0.16 eV wider than parallel spins'. The list leaves out further states, from +0.8 up.", "The electrons with a U may settle in several states, and this is the lowest that a search found in this cell.", "The ground state's band edges weren't searched for again with spin–orbit coupling, so its gap with that may be too wide."]}}